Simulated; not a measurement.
{"formula": "Zn2TiO4", "space_group": "C2/m", "property": "refractive index and optical absorption", "method": {"name": "r²SCAN by independent particles, moved to HSE06's gap, without excitons, local fields, phonons or spin–orbit coupling", "program": "dft", "known_error": "In our tests on 54 crystals with direct gaps over 1.2 eV, it missed the refractive index measured below the gap by 3% on average, while Abbe numbers were about a quarter too high, and absorption near the edge was often only half the measured."}, "notes": ["The onsets share the error of HSE06's gap. In our tests on 25 oxides of early transition metals to which it gave 2 to 4 eV, HSE06 missed the measured gap, mostly an edge of absorption, by 0.4 eV on average, and was usually too wide.", "The remaining notes are on the crystal's structure and ground state.", "The gap in r²SCAN is typically 20 to 30% too narrow, by our tests."], "caution": "The crystal's structure or ground state is in some doubt; see the notes after the results.", "structure": {"cell": {"a": 10.548, "b": 3.067, "c": 5.178, "beta": 109.96}, "sites": [["Zn", "4i", 0.3303, 0, 0.3796], ["Ti", "2a", 0, 0, 0], ["O", "4i", 0.1348, 0, 0.3698], ["O", "4i", 0.4053, 0, 0.0986]], "relaxed_in": "r²SCAN", "starting_structure": "a calculated one from the Alexandria database"}, "values": {"refractive_index_at_long_wavelengths": 2.12, "electronic_permittivity": 4.48, "refractive_index_at_589_nm": 2.19, "refractive_index_at_589_nm_by_polarisation": {"along a": 2.13, "along b": 2.21, "perpendicular to the ab plane": 2.22}, "birefringence_at_long_wavelengths": 0.079, "birefringence_at_589_nm": 0.093, "abbe_number": 22, "onset_of_direct_absorption_at_1_per_μm_eV": 4.13, "onset_above_band_gap_eV": 0.15, "onset_of_direct_absorption_at_10_per_μm_eV": 4.7, "direct_absorption_at_589_nm_per_μm": 0, "efficiency_of_an_ideal_solar_cell_0.5_μm_thick_by_direct_absorption_percent": 0.0}, "measured": ["Measured on Zn2TiO4 (Fd-3m): refractive index 2.17 (at 589 nm)."], "ground_state": {"method": "r²SCAN", "program": "dft", "energy_above_hull_meV_per_atom": 72, "magnetic_order": "none"}, "notes_on_the_results": {"notes": ["Every transition is moved up by 1.32 eV, which makes the least direct gap 4.06 eV, as in HSE06. The band gap in HSE06 is 3.98 eV, and without phonons nothing is absorbed between the two.", "The transition across r²SCAN's least direct gap, at Γ, is forbidden or nearly so: its Kane energy 2|p|²/m is under 0.01 eV. The first transition at that point whose mean Kane energy is 1 eV or more lies 0.51 eV higher.", "Some polarisation reaches 1 per μm at 4.09 eV, and at 4.30 eV all of them do, a spread of 0.21 eV. The first polarisation lies at 46° from c and the last at 27° from a, 89° apart.", "Up to 11 eV, the mean ε₂, smoothed by 0.1 eV, has peaks of 7.3 at 5.2 eV, 4.6 at 7.9 eV and 4.2 at 8.8 eV.", "The remaining notes are on the crystal's structure and ground state.", "Another structure of this formula, a measured one (COD 1544334) in space group P4_322, lies 60 meV per atom below the crystal."]}, "run_times": {"this_property": ["HSE06 single point with band energies (7 atoms, 135 k-points, bands at 7 k-points): 10 s on 16 vCPUs (AMD EPYC).", "r²SCAN single point with independent-particle optics (7 atoms, 225 k-points, 54 bands, k·p interpolation between the k-points): 21 s on 4 vCPUs (AMD EPYC).", "r²SCAN single point with independent-particle optics (7 atoms, 225 k-points, 1 k-point for the optics, 16 empty bands): 8 s on 4 vCPUs (AMD EPYC).", "Together these used 4.6 vCPU-minutes."]}}